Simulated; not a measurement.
{"formula": "YCuS2", "space_group": "P2_12_12_1", "property": "band gap under pressure", "method": {"name": "r²SCAN, from cells of slightly less and more volume with the shape and atoms relaxed, at 0 K", "program": "dft", "known_error": "In our tests of r²SCAN on nine mostly stiff crystals without moments, the gap's dE/d ln V was on average 1.0 eV from the measured one and its dE/dP 7 meV per GPa, though a soft crystal's error per GPa can be many times that."}, "notes": ["The remaining notes are on the crystal's structure and ground state.", "r²SCAN puts Cu's and Ag's filled d levels too high, so such a compound's gap is typically 0.6 to 1.1 eV too narrow, and can close."], "caution": "Some of these results are doubtful; see the notes after them.", "structure": {"cell": {"a": 4.21, "b": 6.059, "c": 12.557}, "sites": [["Y", "4a", 0.2272, 0.1862, 0.1233], ["Cu", "4a", 0.008, 0.3111, 0.6287], ["S", "4a", 0.2266, 0.1127, 0.7767], ["S", "4a", 0.2331, 0.5241, 0.9804]], "relaxed_in": "r²SCAN", "starting_structure": "a calculated one from the Materials Cloud three-dimensional crystals database, as copied in the data set Massive Atomic Diversity"}, "values": {"gap_slope_with_pressure_meV_per_GPa": -5.5, "gap_slope_with_log_volume_eV": 0.44, "least_direct_gap_slope_with_log_volume_eV": 0.44, "hydrostatic_bulk_modulus_GPa": 79.4}, "ground_state": {"method": "r²SCAN", "program": "dft", "energy_above_hull_meV_per_atom": 52, "band_gap_eV": 1.34, "magnetic_order": "none"}, "notes_on_the_results": {"notes": ["With 2% less and more volume (steps of 0.02 in ln V), and the shape and atoms relaxed, the pressure changes by +1.66 and −1.52 GPa, which is a bulk modulus of 79.4 GPa. Each 1% of volume changes a by 0.33%, b by 0.39% and c by 0.28%.", "The r²SCAN gap changes by −8 meV when squeezed and by +9 meV when stretched, so dE/d ln V is 0.44 eV and dE/dP is −5.5 meV per GPa.", "The gap stays direct, so the least direct gap has nearly the same slope.", "A slope of under 1 eV in the volume is within the method's error, so even its sign is unsure.", "The remaining notes are on the crystal's structure and ground state.", "The crystal lies 52 meV per atom above another structure of this formula, one from the Materials Project in space group Pnma."]}, "run_times": {"this_property": ["r²SCAN relaxation in a fixed cell, 6 runs (16 atoms, 150 k-points): from 23 s (2 steps) to 40 s (5 steps) on 16 vCPUs (AMD EPYC), summing to 2.9 min.", "r²SCAN single point with band energies, 2 runs (16 atoms, bands at 22 k-points): 23 s (32 k-points) and 27 s (30 k-points) on 4 vCPUs (AMD EPYC).", "r²SCAN single point with band energies (16 atoms, 30 k-points, bands at 39 k-points): 10 s on 16 vCPUs (AMD EPYC).", "Together these used 52 vCPU-minutes."]}}